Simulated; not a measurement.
{"formula": "KH2F4", "space_group": "P-1", "property": "electric field gradients and quadrupole couplings", "method": {"name": "r²SCAN+rVV10", "program": "dft", "known_error": "In our tests on 74 crystals, none a known magnet or with a U, 83 quadrupole couplings lay typically 10% from the measured ones, but small ones can be far off, and in four salts with nearly degenerate d orbitals Fe's Mössbauer splittings were mostly 1.6 to 3 times too large."}, "notes": ["The gradients are for atoms at rest. Vzz is the tensor's principal value of largest size. A coupling is the size of eQVzz/h, for the isotope's tabulated quadrupole moment Q (Stone, IAEA, INDC(NDS)-0833, 2021). A site's number counts its element's sites in the structure's order.", "The gradients are those of the magnetic state, whose order, uneven filling of the orbitals or slight distortion can give a site a gradient or an asymmetry that the structure's symmetry forbids. Where it makes a site's atoms differ, the largest is given. An NQR line leaves out the hyperfine field of that order, which would split it.", "Our tests had no ²H.", "The remaining notes are on the crystal's structure and ground state.", "Where the moments lie on non-metals, the gap in r²SCAN+rVV10 can be far narrower than a hybrid functional's.", "r²SCAN+rVV10 can choose the wrong magnetic order, or give one to a crystal that really has none."], "structure": {"cell": {"a": 4.666, "b": 6.066, "c": 6.632, "alpha": 85.03, "beta": 69.89, "gamma": 76.06}, "sites": [["K", "2i", 0.1472, 0.251, 0.207], ["H", "2i", 0.2138, 0.1221, 0.7373], ["H", "2i", 0.4522, 0.6259, 0.2664], ["F", "2i", 0.1119, 0.3094, 0.6158], ["F", "2i", 0.2327, 0.8117, 0.3892], ["F", "2i", 0.2761, 0.9988, 0.8299], ["F", "2i", 0.3966, 0.4968, 0.8268]], "relaxed_in": "r²SCAN+rVV10", "starting_structure": "a calculated one from the Alexandria database"}, "values": {"sites": {"K": {"Vzz_1e21_V_per_m2": -0.51, "asymmetry": 0.55, "Vzz_axis": "towards a neighbouring F", "isotope": "39K", "quadrupole_coupling_size_MHz": 0.75, "highest_NQR_line_MHz": 0.394}, "H1": {"Vzz_1e21_V_per_m2": 2.55, "asymmetry": 0.03, "isotope": "2H", "quadrupole_coupling_size_MHz": 0.176, "highest_NQR_line_MHz": 0.133}, "H2": {"Vzz_1e21_V_per_m2": 2.55, "asymmetry": 0.03, "isotope": "2H", "quadrupole_coupling_size_MHz": 0.176, "highest_NQR_line_MHz": 0.133}, "F1": {"Vzz_1e21_V_per_m2": 23.2, "asymmetry": 0.3}, "F2": {"Vzz_1e21_V_per_m2": 23.3, "asymmetry": 0.3}, "F3": {"Vzz_1e21_V_per_m2": 18.6, "asymmetry": 0.06}, "F4": {"Vzz_1e21_V_per_m2": 18.5, "asymmetry": 0.06}}}, "ground_state": {"method": "r²SCAN+rVV10", "program": "dft", "energy_above_hull_meV_per_atom": 50, "magnetic_order": "antiferromagnetic", "kind_of_order_is_decided_in_this_method": false}, "notes_on_the_results": {"notes": ["The remaining notes are on the crystal's structure and ground state.", "The crystal's structure is within 0.1 Å of space group C2/c.", "The crystal's relaxation began in space group Fddd with 14 atoms in the primitive cell, and didn't keep that symmetry."]}, "run_times": {"this_property": ["r²SCAN+rVV10 single point with electric field gradients (28 atoms, 120 k-points, spin-polarised): 26 s on 16 vCPUs (Intel Xeon)."]}}